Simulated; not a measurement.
{"formula": "YRu2RhB", "space_group": "P4/mmm", "property": "Bader charges", "method": {"name": "r²SCAN, with Bader's analysis of the density", "program": "our DFT code", "known_error": "In our tests on over 100 crystals, our DFT code's and VASP's mean charges of an element differed by 0.01 e in the median, and by about 0.3 e at most, in perchlorates, where our DFT code's match a calculation with all the electrons."}, "notes": ["A Bader charge is not an oxidation state: in a salt it's usually smaller, and in an alloy it also counts how the atoms share the space.", "Our own script averages the atoms' charges, and gives any maximum of the density on a bond between two like atoms of a non-metal or metalloid to those atoms.", "Electrons between the atoms, as in an electride, count as an atom's unless the density has a maximum there."], "values": {"mean_charges_e": {"Y": 1.7, "Ru": -0.42, "Rh": -0.6, "B": -0.26}, "mean_basin_volumes_Å3": {"Y": 13.2, "Ru": 17.6, "Rh": 17.6, "B": 6.8}}, "structure": {"cell": {"a": 4.184, "c": 4.16}, "sites": [["Y", "1a", 0, 0, 0], ["Ru", "2e", 0, 0.5, 0.5], ["Rh", "1c", 0.5, 0.5, 0], ["B", "1d", 0.5, 0.5, 0.5]], "relaxed_in": "r²SCAN", "starting_structure": "a calculated one from the Alexandria database"}, "ground_state": {"method": "r²SCAN", "program": "our DFT code", "energy_above_hull_meV_per_atom": 73, "magnetic_order": "none"}, "run_times": {"this_property": ["Our DFT code, r²SCAN single point with Bader charges (5 atoms, 1,152 k-points): 11 s on 4 vCPUs (AMD EPYC)."]}}